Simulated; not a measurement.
{"formula": "La3CrC3", "space_group": "Cmcm", "property": "electric field gradients and quadrupole couplings", "method": {"name": "r²SCAN", "program": "dft", "known_error": "In our tests on 74 crystals, 83 quadrupole couplings of various elements lay typically 10% from the measured ones, and within 25% four times in five, though small ones can be far off."}, "notes": ["The gradients are for atoms at rest. Vzz is the tensor's principal value of largest size. A coupling is the size of eQVzz/h, for the isotope's tabulated quadrupole moment Q (Stone, IAEA, INDC(NDS)-0833, 2021). A site's number counts its element's sites in the structure's order.", "The remaining notes are on the crystal's structure and ground state.", "r²SCAN puts the magnetic metals Cr, Fe and Co too low in energy beside many of their compounds, so one that has been made can seem unstable, most of all where that element is among its competing phases."], "caution": "Some of these results are doubtful; see the notes after them.", "values": {"sites": {"La1": {"Vzz_1e21_V_per_m2": 23.6, "asymmetry": 0.35, "Vzz_axis": "along b (towards a neighbouring C)", "isotope": "139La", "quadrupole_coupling_size_MHz": 118, "highest_NQR_line_MHz": 24.9}, "La2": {"Vzz_1e21_V_per_m2": 21.7, "asymmetry": 0.49, "Vzz_axis": "at 24° to its shortest bond (to C)", "isotope": "139La", "quadrupole_coupling_size_MHz": 108, "highest_NQR_line_MHz": 22.5}, "Cr": {"Vzz_1e21_V_per_m2": 10.0, "asymmetry": 0.65, "isotope": "53Cr", "quadrupole_coupling_size_MHz": 36.3, "highest_NQR_line_MHz": 19.4}, "C1": {"Vzz_1e21_V_per_m2": -1.79, "asymmetry": 0.81}, "C2": {"Vzz_1e21_V_per_m2": -2.26, "asymmetry": 0.2}}}, "structure": {"cell": {"a": 8.847, "b": 10.781, "c": 5.553}, "sites": [["La", "4c", 0, 0.1135, 0.25], ["La", "8g", 0.2006, 0.38, 0.25], ["Cr", "4c", 0, 0.7008, 0.25], ["C", "4c", 0, 0.873, 0.25], ["C", "8g", 0.1862, 0.6285, 0.25]], "relaxed_in": "r²SCAN", "starting_structure": "a calculated one from the Alexandria database"}, "ground_state": {"method": "r²SCAN", "program": "dft", "energy_above_hull_meV_per_atom": 48, "magnetic_order": "none"}, "notes_on_the_results": {"notes": ["At Cr, C1 and C2, a coarser mesh of k-points may change the gradient by up to a quarter, or by 0.04 × 10²¹ V/m² where it is small.", "Where the asymmetry is near 1, Vzz's sign and axis say little."]}, "run_times": {"this_property": ["r²SCAN single point with electric field gradients, 2 runs (14 atoms): 10 s (360 k-points) and 18 s (720 k-points) on 16 vCPUs (AMD EPYC)."]}}